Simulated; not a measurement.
{"formula": "C16H22Br2N2", "space_group": "P-1", "property": "relaxed structure and formation energy", "method": {"name": "r²SCAN+rVV10", "program": "dft", "known_error": "On molecular and organic crystals with hydrogen in our tests, none with a Hubbard U, it put 14 formation energies 0.1 eV per atom below their measured enthalpies, and made volumes 5% too small, on average. Its competing phases and elements may have used any of our builds. Put on one zero, their energies agreed within 0.13 meV per atom in nine of ten, but about one magnetic run in fifty ended in another state."}, "notes": ["The hull is built from a list of measured and predicted phases of these elements, in the same method. Most of those were relaxed by a learned potential and then loosely by DFT, which in a few left the potential's cell as it was.", "The formation energy leaves out zero-point energy, which matters with so much hydrogen.", "The cohesive energy is relative to free atoms, and not to free molecules.", "An organic compound can lie far above the hull and still keep, since its bonds change only over high barriers.", "The groups are judged by their atoms' distances, and leave out bonds to metals.", "A label such as C1 counts that element's sites, in the structure's order.", "The formation energy is relative to graphite, H₂ molecules, N₂ molecules and solid Br₂.", "Our list of phases has no other structure of this formula, so none was compared.", "In a crystal of molecules, the gap in r²SCAN+rVV10 was typically 35 to 45% narrower than by G₀W₀ in our tests."], "values": {"formation_energy_eV_per_atom": -0.121, "energy_above_hull_meV_per_atom": 158, "cohesive_energy_eV_per_atom": 4.58, "band_gap_eV": 2.6, "gap_is_direct": false, "least_direct_gap_eV": 2.67, "density_g_per_cm3": 1.7, "volume_Å3_per_atom": 9.34, "magnetic_order": "none", "covalent_groups_of_non_metals_per_formula_unit": {"C16H22N2": 1}, "dimensions_of_bonding": 0, "is_polar": false, "nearest_neighbours_Å": {"C–H": 1.08, "C–N": 1.35, "H–Br": 2.72}, "neighbours": {"C1, C3 and C4": "1 H at 1.08 to 1.09 Å and 2 C at 1.38 to 1.39 Å (C–C–C 119 to 120°)", "C2 and C7": "2 H at 1.09 to 1.10 Å (106 to 108° apart) and 2 C at 1.52 to 1.53 Å (C–C–C 111 to 113°)", "C5 and C6": "1 H at 1.08 Å, 1 N at 1.35 Å and 1 C at 1.38 Å (N–C–C 120 to 121°)", "C8": "2 H at 1.09 and 1.10 Å (109° apart), 1 N at 1.48 Å and 1 C at 1.52 Å (N–C–C 112°)", "H1, H2, H3, H4, H5, H6, H7, H8, H9, H10 and H11": "1 C at 1.08 to 1.10 Å", "N": "3 C (2 at 1.35 and 1 at 1.48 Å)", "Br": "1 H at 2.72 Å"}, "lowest_mixture_of_other_formulas": [{"formula": "CH4", "space_group": "I-43m", "share_of_atoms": 0.417, "formation_energy_eV_per_atom": -0.258, "structure_is_from": "the Materials Project"}, {"formula": "C", "share_of_atoms": 0.298}, {"formula": "NH4Br", "space_group": "P-43m", "share_of_atoms": 0.286, "formation_energy_eV_per_atom": -0.6, "structure_is_from": "the Materials Project"}], "energy_above_that_mixture_meV_per_atom": 158}, "measured": ["Measured at 298 K: a = 7.475 Å, b = 7.932 Å, c = 8.345 Å, α = 94.12°, β = 115.64° and γ = 105.91° (Acta Crystallographica E, 2007; COD 2213838). The relaxed volume is 6.3% smaller. In the measured cell, the relaxed fractional coordinates put every atom but H within 0.10 Å of its measured place, and every H within 0.29 Å. A measured place of H is often rough, above all where it was found with X-rays, which hardly see H and put it too near the atom that it is bonded to.", "Measured: volume 9.96 Å³/atom (298 K, diffraction)."], "structure": {"cell": {"a": 7.348, "b": 7.644, "c": 8.182, "alpha": 94.82, "beta": 115.85, "gamma": 103.79}, "sites": [["C", "2i", 0.0181, 0.2728, 0.0423], ["C", "2i", 0.0442, 0.5627, 0.4493], ["C", "2i", 0.0604, 0.078, 0.2626], ["C", "2i", 0.07, 0.8488, 0.8757], ["C", "2i", 0.2329, 0.318, 0.0982], ["C", "2i", 0.2735, 0.1254, 0.3126], ["C", "2i", 0.2805, 0.5933, 0.5144], ["C", "2i", 0.4147, 0.7116, 0.7105], ["H", "2i", 0.0048, 1.0176, 0.6719], ["H", "2i", 0.0141, 0.6953, 0.4656], ["H", "2i", 0.043, 0.497, 0.7002], ["H", "2i", 0.0823, 0.6708, 0.0673], ["H", "2i", 0.2397, 0.8877, 0.9222], ["H", "2i", 0.3136, 0.4117, 0.0419], ["H", "2i", 0.3126, 0.4606, 0.5138], ["H", "2i", 0.3275, 0.6603, 0.4195], ["H", "2i", 0.3839, 0.0735, 0.4184], ["H", "2i", 0.3896, 0.6431, 0.8137], ["H", "2i", 0.3826, 0.8439, 0.7194], ["N", "2i", 0.3556, 0.2429, 0.2308], ["Br", "2i", 0.4409, 0.2128, 0.785]], "relaxed_in": "r²SCAN+rVV10", "before_relaxation": {"source": "a measured one from the Crystallography Open Database", "space_group": "P-1", "cell": {"a": 7.475, "b": 7.932, "c": 8.345, "alpha": 94.12, "beta": 115.64, "gamma": 105.91}, "sites": [["C", "2i", 0.0292, 0.2688, 0.0511], ["C", "2i", 0.0465, 0.5577, 0.4502], ["C", "2i", 0.0568, 0.0791, 0.2592], ["C", "2i", 0.0648, 0.85, 0.8738], ["C", "2i", 0.2412, 0.3119, 0.1062], ["C", "2i", 0.2674, 0.1244, 0.3114], ["C", "2i", 0.2813, 0.5927, 0.5177], ["C", "2i", 0.4134, 0.7159, 0.7048], ["H", "2i", 0.0035, 0.9996, 0.6862], ["H", "2i", 0.025, 0.6722, 0.4618], ["H", "2i", 0.0296, 0.5, 0.6782], ["H", "2i", 0.0506, 0.6796, 0.0374], ["H", "2i", 0.2088, 0.8818, 0.9125], ["H", "2i", 0.3045, 0.3915, 0.0542], ["H", "2i", 0.3073, 0.4794, 0.5221], ["H", "2i", 0.3224, 0.6467, 0.4327], ["H", "2i", 0.3498, 0.0752, 0.4009], ["H", "2i", 0.3793, 0.6581, 0.7914], ["H", "2i", 0.3797, 0.8257, 0.7024], ["N", "2i", 0.3561, 0.2391, 0.2347], ["Br", "2i", 0.4526, 0.2138, 0.7893]]}}, "notes_on_the_results": {"notes": ["DFT reaches this structure both by itself and after a learned potential has taken the relaxation's first steps. No distortion of lower symmetry was looked for, except any that an order of spins or orbitals brings, so the crystal may be unstable against one.", "Its volume ends 6% smaller than in the measured structure from which it began. The calculation leaves out thermal and zero-point expansion.", "The strongest bonds, judged by their lengths, form separate C₁₆H₂₂N₂ groups and single Br atoms, and the shortest contact between those is H–H at 2.27 Å. That joins two of one kind of part, and not parts of different kinds. Between atoms other than H it is C–C at 3.26 Å.", "No moments survive from a start with parallel spins.", "The band gap is indirect, from the zone-boundary point k = (−0.5, 0.5, 0.5) to the zone-boundary point k = (0, 0.5, −0.5). The least direct gap lies at a point near k = (0.07, 0.34, −0.6). Here k is in the reciprocal axes of the conventional cell."]}, "run_times": {"relaxation_and_ground_state": ["The learned potential PET-MAD, first guess at the structure, which DFT may not use (42 atoms): 27 s on 4 vCPUs (AMD EPYC).", "r²SCAN+rVV10 single point, 2 runs (42 atoms, 3×3×3 k-mesh, spin-polarised): 9 to 11 s each on 16 vCPUs (AMD EPYC).", "r²SCAN+rVV10 relaxation, 4 runs (42 atoms): from 14 s (18 k-points, 10 steps) to 18 s (3×3×3 k-mesh, 12 steps) on 16 vCPUs (AMD EPYC), summing to 60 s.", "r²SCAN+rVV10 single point with band energies, 3 runs (42 atoms, 3×3×3 k-mesh): from 11 s (bands at 46 k-points) to 12 s (bands at 45 k-points) on 16 vCPUs (AMD EPYC), summing to 35 s.", "Together these used 32 vCPU-minutes."]}}